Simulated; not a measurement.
{"material": "La₃Sn₇ on 3C-SiC(001)", "family": "contacts to silicon carbide", "design": {"semiconductor": "3C-SiC", "face": "(001)", "contact": "La3Sn7"}, "name": "La₃Sn₇ on 3C-SiC(001)", "semiconductor": "3C-SiC", "semiconductor_face": "(001)", "contact": "La3Sn7", "contact_structure": "relaxed from COD 1563210", "contact_space_group": "Cmmm", "spin": "none, so any magnetic order is left out", "terminating_element": null, "segregated_element": null, "method": "Periodic cells of alternating semiconductor and contact, each with two interfaces and its own orientation of the contact, which takes the strain. The learned potential PET-MAD chose each cell's endings and arrangement. Our DFT code then relaxed all but the semiconductor's middle in r²SCAN (PAW, 480 eV). A barrier joins r²SCAN's Fermi level to the bulk's HSE06 band edges through the electrostatic potential in that middle, with spin–orbit coupling in the valence edge. It and the interface energy are means of the cell's two interfaces. The interface energy is against the bulk semiconductor and the strained contact, whose strain energy is the learned potential's, at the chemical potentials given, which are in the middle of any range that is left free, and against the pure element for any added atoms. That with no reservoir has each cell at the potentials that favour it least, of those that the two crystals allow. A relaxation has settled once its forces are under 0.12 eV/Å and the next step promises under 0.03 eV, or once they are under 0.35 eV/Å and two steps have gained under 0.03 eV.", "check_against_measurements": {"summary": "This method failed its comparison with measurements on such contacts. Against 8 published barriers of cleanly laid or reacted contacts on bare 6H-SiC, it was 0.39 eV off (root mean square), and 0.18 eV too high on average. Seven more, on oxygen-covered 3C-SiC, were 0.71 eV too low. Over all 15, the difference between two contacts was 0.51 eV off, which is worse than the 0.41 eV of predicting none, and had the right sign in only 12 of 23 pairs that differ by 0.2 eV or more. Most compounds, and interface energies, are unchecked. The calculated gaps are 0.11 to 0.14 eV under the measured ones in Hara's thesis (Kyoto University). So these values are this method's, and aren't known to be a real contact's.", "properties": {}}, "notes": ["with one cell, the barrier is that of the arrangement found, and another search could give a different one", "every interface is clean and at 0 K; the search lets the outer 3 to 4 Å of each crystal mix, which for a reactive metal can take up most or all of the contact, as that may be only 11 Å thick", "the search is short and can miss the lowest arrangement, and the barriers have no image lowering or band bending", "the k-mesh is shifted to leave out the zone's centre, so states at a band's very edge aren't sampled; a negative barrier means that the Fermi level lies in the band, and its size is rough", "VASP supplied the band edges' small steps from the k-mesh to the true extrema, and the spin–orbit shift"], "electron_barrier_eV": 0.39, "hole_barrier_eV": 1.83, "hse06_band_gap_eV": 2.22, "interface_energy_J_per_m2": 1.75, "interface_energy_with_no_reservoir_J_per_m2": 2.3, "values_are": "means over the cells", "cells_without_a_result": 0, "barrier_standard_error_eV": 0.27, "barrier_standard_error_is": "from the 0.27 eV by which such a contact's cells usually scatter", "chemical_potentials_against_the_elements_eV": {"Si": -0.36, "C": -0.36, "La": -1.26, "Sn": -0.54}, "cells": [{"contact_face": "(010)", "contact_strains_percent": [6.3, 3.7], "area_angstrom2": 47.4, "formula": "C45La8Si50Sn16", "electron_barrier_eV": 0.39, "hole_barrier_eV": 1.83, "interface_energy_J_per_m2": 1.75, "k_mesh": [4, 4, 1], "largest_force_eV_per_angstrom": 0.077, "relaxation_settled": true, "thickest_mixed_layer_angstrom": 0.0, "contact_atoms": 24, "contact_atoms_over_3.6_angstrom_from_the_semiconductors": 16, "structure_from_the_learned_potential": {"lattice_angstrom": [[3.079, 6.157, 0.0], [-6.157, 3.079, 0.0], [0.758, 0.816, 36.885]], "species": ["Sn", "Sn", "Sn", "Sn", "La", "La", "Sn", "Sn", "Si", "Si", "Si", "Si", "Si", "C", "C", "C", "C", "C", "Si", "Si", "Si", "Si", "Si", "C", "C", "C", "C", "C", "Si", "Si", "Si", "Si", "Si", "C", "C", "C", "C", "C", "Si", "Si", "Si", "Si", "Si", "C", "C", "C", "C", "C", "Si", "Si", "Si", "Si", "Si", "C", "C", "C", "C", "C", "Si", "Si", "Si", "Si", "Si", "C", "C", "C", "C", "C", "Si", "Si", "Si", "Si", "Si", "C", "C", "C", "C", "C", "Si", "Si", "Si", "Si", "Si", "C", "C", "C", "C", "C", "Si", "Si", "Si", "Si", "Si", "C", "C", "C", "C", "C", "Si", "Si", "Si", "Si", "Si", "Sn", "Sn", "La", "La", "Sn", "Sn", "Sn", "Sn", "La", "La", "Sn", "Sn", "Sn", "Sn", "La", "La"], "cartesian_positions_angstrom": [[-1.579, 1.561, -15.478], [-0.249, 4.576, -15.37], [-4.595, 3.084, -15.138], [-3.098, 6.16, -14.794], [-0.259, 6.825, -12.948], [0.263, 2.384, -12.963], [-3.352, 8.183, -12.448], [-2.81, 4.126, -12.442], [-1.526, 1.54, -10.394], [-4.823, 4.603, -10.349], [-1.345, 7.723, -10.354], [1.227, 4.618, -10.312], [-1.226, 4.626, -10.311], [-4.623, 6.148, -9.274], [-1.535, 6.177, -9.277], [-4.62, 3.083, -9.267], [1.534, 6.159, -9.256], [-1.534, 3.084, -9.258], [-3.078, 6.16, -8.201], [-3.086, 9.221, -8.174], [-3.071, 3.1, -8.176], [-0.003, 3.067, -8.151], [0.004, 6.178, -8.152], [-3.079, 7.688, -7.092], [-3.08, 4.632, -7.092], [-0.001, 1.526, -7.081], [-3.08, 1.56, -7.08], [-0.001, 4.622, -7.082], [-4.616, 4.618, -5.991], [-1.542, 7.7, -5.99], [1.541, 4.616, -5.99], [-1.542, 4.623, -5.99], [-1.54, 1.541, -5.986], [-4.618, 3.081, -4.902], [1.539, 3.078, -4.903], [1.539, 6.156, -4.903], [-1.54, 3.082, -4.903], [-1.54, 6.16, -4.902], [0.0, 6.157, -3.81], [-3.079, 3.079, -3.81], [-3.079, 6.157, -3.81], [0.0, 0.0, -3.81], [0.0, 3.079, -3.81], [-3.079, 1.539, -2.721], [-3.079, 4.618, -2.721], [-3.079, 7.696, -2.721], [0.0, 1.539, -2.721], [0.0, 4.618, -2.721], [1.539, 4.618, -1.633], [-1.539, 1.539, -1.633], [-1.539, 4.618, -1.633], [-1.539, 7.696, -1.633], [-4.618, 4.618, -1.633], [1.539, 6.157, -0.544], [-1.539, 3.079, -0.544], [-1.539, 6.157, -0.544], [-4.618, 3.079, -0.544], [1.539, 3.079, -0.544], [-3.079, 6.157, 0.544], [0.0, 0.0, 0.544], [0.0, 3.079, 0.544], [0.0, 6.157, 0.544], [-3.079, 3.079, 0.544], [-3.079, 7.696, 1.633], [0.0, 1.539, 1.633], [0.0, 4.618, 1.633], [-3.079, 1.539, 1.633], [-3.079, 4.618, 1.633], [-1.539, 4.618, 2.721], [-1.539, 7.696, 2.721], [-4.618, 4.618, 2.721], [1.539, 4.618, 2.721], [-1.539, 1.539, 2.721], [-1.539, 6.157, 3.81], [-4.618, 3.079, 3.81], [1.539, 3.079, 3.81], [1.539, 6.157, 3.81], [-1.539, 3.079, 3.81], [0.001, 3.078, 4.898], [-0.002, 6.152, 4.898], [-3.076, 3.078, 4.898], [-3.079, 6.152, 4.898], [0.001, -0.004, 4.894], [0.017, 1.536, 5.988], [-3.095, 7.692, 5.988], [-0.001, 7.693, 5.989], [-3.066, 4.615, 5.998], [-0.01, 4.615, 5.999], [-1.524, 1.531, 7.058], [-1.555, 7.693, 7.06], [-4.597, 4.605, 7.082], [1.521, 4.621, 7.083], [-1.538, 4.614, 7.108], [1.534, 6.159, 8.164], [-4.615, 3.068, 8.164], [-4.614, 6.152, 8.174], [-1.523, 3.07, 8.183], [-1.556, 6.155, 8.189], [-3.072, 2.756, 9.214], [-0.005, 6.47, 9.222], [0.024, 2.863, 9.252], [-3.101, 6.356, 9.265], [-0.002, 0.004, 9.297], [-3.573, 4.325, 11.354], [0.473, 4.897, 11.352], [-2.283, 7.446, 11.889], [-0.856, 1.797, 11.856], [-1.561, 4.61, 13.67], [-4.685, 6.112, 14.02], [0.004, 7.604, 14.208], [3.01, 6.192, 14.462], [-0.894, 2.572, 16.318], [-2.333, 6.725, 16.259], [-4.103, 3.829, 16.753], [0.83, 5.48, 16.811], [2.974, 6.272, 18.921], [-1.535, 4.616, 19.136], [1.632, 3.129, 19.494], [-0.2, 7.768, 19.479]]}, "structure_relaxed_in_r2scan": {"lattice_angstrom": [[3.079, 6.157, 0.0], [-6.157, 3.079, 0.0], [0.721, 0.691, 36.938]], "species": ["Sn", "Sn", "Sn", "Sn", "La", "La", "Sn", "Sn", "Si", "Si", "Si", "Si", "Si", "C", "C", "C", "C", "C", "Si", "Si", "Si", "Si", "Si", "C", "C", "C", "C", "C", "Si", "Si", "Si", "Si", "Si", "C", "C", "C", "C", "C", "Si", "Si", "Si", "Si", "Si", "C", "C", "C", "C", "C", "Si", "Si", "Si", "Si", "Si", "C", "C", "C", "C", "C", "Si", "Si", "Si", "Si", "Si", "C", "C", "C", "C", "C", "Si", "Si", "Si", "Si", "Si", "C", "C", "C", "C", "C", "Si", "Si", "Si", "Si", "Si", "C", "C", "C", "C", "C", "Si", "Si", "Si", "Si", "Si", "C", "C", "C", "C", "C", "Si", "Si", "Si", "Si", "Si", "Sn", "Sn", "La", "La", "Sn", "Sn", "Sn", "Sn", "La", "La", "Sn", "Sn", "Sn", "Sn", "La", "La"], "cartesian_positions_angstrom": [[-1.526, 1.503, -15.523], [-0.308, 4.631, -15.284], [-4.568, 3.185, -15.304], [-3.104, 6.207, -14.838], [-0.262, 6.975, -12.951], [0.257, 2.305, -12.94], [-3.381, 8.23, -12.458], [-2.757, 4.084, -12.49], [-1.542, 1.532, -10.405], [-4.822, 4.589, -10.333], [-1.34, 7.715, -10.336], [1.255, 4.61, -10.309], [-1.238, 4.62, -10.314], [-4.623, 6.134, -9.257], [-1.533, 6.171, -9.258], [-4.619, 3.074, -9.248], [1.532, 6.157, -9.249], [-1.535, 3.074, -9.258], [-3.078, 6.152, -8.19], [-3.089, 9.212, -8.169], [-3.069, 3.097, -8.172], [-0.006, 3.057, -8.15], [0.006, 6.175, -8.147], [-3.077, 7.683, -7.082], [-3.08, 4.625, -7.081], [-0.004, 1.521, -7.073], [-3.076, 1.555, -7.072], [-0.0, 4.615, -7.077], [-4.618, 4.614, -5.989], [-1.54, 7.698, -5.989], [1.542, 4.613, -5.989], [-1.541, 4.62, -5.988], [-1.54, 1.538, -5.982], [-4.618, 3.078, -4.898], [1.538, 3.075, -4.9], [1.539, 6.154, -4.898], [-1.539, 3.08, -4.898], [-1.538, 6.158, -4.9], [0.0, 6.157, -3.81], [-3.079, 3.079, -3.81], [-3.079, 6.157, -3.81], [0.0, 0.0, -3.81], [0.0, 3.079, -3.81], [-3.079, 1.539, -2.721], [-3.079, 4.618, -2.721], [-3.079, 7.696, -2.721], [0.0, 1.539, -2.721], [0.0, 4.618, -2.721], [1.539, 4.618, -1.633], [-1.539, 1.539, -1.633], [-1.539, 4.618, -1.633], [-1.539, 7.696, -1.633], [-4.618, 4.618, -1.633], [1.539, 6.157, -0.544], [-1.539, 3.079, -0.544], [-1.539, 6.157, -0.544], [-4.618, 3.079, -0.544], [1.539, 3.079, -0.544], [-3.079, 6.157, 0.544], [0.0, 0.0, 0.544], [0.0, 3.079, 0.544], [0.0, 6.157, 0.544], [-3.079, 3.079, 0.544], [-3.079, 7.696, 1.633], [0.0, 1.539, 1.633], [0.0, 4.618, 1.633], [-3.079, 1.539, 1.633], [-3.079, 4.618, 1.633], [-1.539, 4.618, 2.721], [-1.539, 7.696, 2.721], [-4.618, 4.618, 2.721], [1.539, 4.618, 2.721], [-1.539, 1.539, 2.721], [-1.539, 6.157, 3.81], [-4.618, 3.079, 3.81], [1.539, 3.079, 3.81], [1.539, 6.157, 3.81], [-1.539, 3.079, 3.81], [0.001, 3.08, 4.899], [-0.002, 6.155, 4.899], [-3.077, 3.081, 4.899], [-3.08, 6.157, 4.898], [0.0, 0.0, 4.894], [0.016, 1.537, 5.984], [-3.096, 7.699, 5.984], [-0.002, 7.696, 5.988], [-3.068, 4.621, 5.992], [-0.01, 4.617, 5.993], [-1.523, 1.534, 7.058], [-1.561, 7.702, 7.061], [-4.597, 4.609, 7.078], [1.518, 4.629, 7.081], [-1.539, 4.619, 7.101], [1.538, 6.164, 8.164], [-4.623, 3.075, 8.161], [-4.616, 6.159, 8.157], [-1.52, 3.073, 8.166], [-1.558, 6.162, 8.177], [-3.074, 2.793, 9.218], [-0.004, 6.452, 9.23], [0.027, 2.875, 9.24], [-3.106, 6.345, 9.252], [-0.004, 0.028, 9.311], [-3.629, 4.304, 11.375], [0.546, 4.993, 11.444], [-2.328, 7.468, 11.85], [-0.751, 1.847, 11.852], [-1.615, 4.623, 13.744], [-4.634, 6.132, 14.162], [0.013, 7.419, 14.151], [3.049, 6.176, 14.424], [-0.888, 2.511, 16.338], [-2.326, 6.828, 16.367], [-4.028, 3.886, 16.825], [0.832, 5.478, 16.814], [3.044, 6.275, 18.887], [-1.598, 4.581, 19.079], [1.612, 3.178, 19.464], [-0.175, 7.686, 19.433]]}}], "notes_on_the_results": {"notes": ["the search could add or remove atoms at the chemical potentials given, as if from a reservoir, and the interface energy includes what that gained; had the two crystals been their only source, with pure elements left over, the same cells would give 2.30 J/m², or less if those elements reacted in turn"]}, "run_times": ["structure search with the learned potential PET-MAD (119 atoms): 977 s on 16 vCPUs (AMD EPYC).", "r²SCAN relaxation in our DFT code (119 atoms): 86 s on 16 vCPUs (AMD EPYC).", "r²SCAN single point in our DFT code (119 atoms): 235 s on 16 vCPUs (AMD EPYC)."]}